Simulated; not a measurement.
{"formula": "V2Mo2C3", "space_group": "C2/m", "property": "Bader charges", "method": {"name": "r²SCAN, with Bader's analysis of the density", "program": "our DFT code", "known_error": "In our tests on over 100 crystals, our DFT code's and VASP's mean charges of an element differed by 0.01 e in the median, and by about 0.3 e at most, in perchlorates, where our DFT code's match a calculation with all the electrons."}, "notes": ["Sites are numbered by element in the order of the structure's list, and are given only where an element's atoms differ by 0.05 e or more.", "A Bader charge is not an oxidation state: in a salt it's usually smaller, and in an alloy it also counts how the atoms share the space.", "Our own script averages the atoms' charges, and gives any maximum of the density on a bond between two like atoms of a non-metal or metalloid to those atoms.", "Electrons between the atoms, as in an electride, count as an atom's unless the density has a maximum there."], "values": {"mean_charges_e": {"V": 1.43, "Mo": 0.97, "C": -1.6}, "charges_of_unlike_sites_e": {"C1": -1.67, "C2": -1.56}, "mean_basin_volumes_Å3": {"V": 8.4, "Mo": 13.7, "C": 9.9}}, "structure": {"cell": {"a": 9.755, "b": 2.971, "c": 5.173, "beta": 99.17}, "sites": [["V", "4i", 0.3721, 0, 0.1112], ["Mo", "4i", 0.128, 0, 0.3694], ["C", "2a", 0, 0, 0], ["C", "4i", 0.25, 0, 0.7588]], "relaxed_in": "r²SCAN", "starting_structure": "a calculated one from the Alexandria database"}, "ground_state": {"method": "r²SCAN", "program": "our DFT code", "energy_above_hull_meV_per_atom": 63, "magnetic_order": "none"}, "run_times": {"this_property": ["Our DFT code, r²SCAN single point with Bader charges (7 atoms, 1,250 k-points): 11 s on 16 vCPUs (AMD EPYC)."]}}